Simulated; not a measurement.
{"molecule": "RhCp(vtms)", "what": "The cross section and rate for the ionisation of (cyclopentadienyl)(vinyltrimethylsilane)rhodium by electrons, with its polarisability, in the gas", "formula": "C10H17RhSi", "ligands": {"Cp": "cyclopentadienyl", "vtms": "vinyltrimethylsilane"}, "about": "Each species is calculated as one molecule in vacuum, in its lowest form found. Molecules are chosen to fill series, and some have never been made.", "note": "RhCp(vtms) has 1 further Rh–C contact at a bonding distance (2.47 Å) and 1 further Rh–H contact at a bonding distance (1.88 Å).", "series": ["The ions of MCp(vtms), in the gas", "The ions of RhCpL (L neutral), in the gas"], "method": {"structure": "The lowest form found of the neutral, a singlet, from starts that the learned potential OrbMol-v2 proposed. It was relaxed in ωB97X-D3(BJ), in PySCF.", "cross_section": "The binary-encounter-Bethe (BEB) model of Kim and Rudd (Phys. Rev. A 50, 3954), a formula with no fitted constant, on the binding and kinetic energies of Hartree–Fock orbitals from PySCF 2.15.1. Those are in def2-TZVP. The level with the largest share (88%) of the orbital that ωB97X-D3(BJ)'s ion lacks is moved to ωB97M-V's vertical ionisation energy, as is any that lies above that, and the others keep Hartree–Fock's energies, which are often too deep. The rates depend strongly on those levels, so they're rougher than the peak. It's the total over all the ions that a collision gives, but leaves out excitation followed by autoionisation. Orbitals of like energies are listed together. Atoms beyond Ne have that basis uncontracted, and SBKJC core potentials, after Huo and Kim (Chem. Phys. Lett. 319, 576). Ionisation from those cores is left out.", "on_G₀W₀'s_levels": "The same sum, on ωB97X-D3(BJ)'s orbitals in that basis, with their binding energies from PySCF's G₀W₀ (density-fitted, by analytic continuation), and with no level moved. Each estimates a band of the photoelectron spectrum, without spin–orbit coupling, though beyond about 20 eV a real band often breaks up into satellites. Levels that DFT puts deeper than 40 eV only keep DFT's energies, and are marked so. A level's make-up is Löwdin's, in the free atoms' orbitals.", "dipole_and_polarisability": "ωB97M-V without its VV10 term, in PySCF, with all electrons in x2c-TZVPPall and diffuse functions. The polarisability is the electronic part alone, from the dipole in small static fields."}, "checks_against_measurements": ["On 1 measured peak cross section of a transition metal's compound, BEB on Hartree–Fock's levels is off by 0.30 Å² (2.0%), but that is too few to judge. BEB on G₀W₀'s levels is off by 9.7%.", "The rates, and the cross sections away from the peak, aren't checked.", "On 23 measured first photoelectron bands of transition metals' compounds (mostly closed shells), G₀W₀ is off by a mean of 0.25 eV (2.6%) and at most 0.7 eV, which passes the limit of 5% that was set beforehand. Their deeper levels aren't checked.", "On 16 measured polarisabilities (of hydrides, halides, three metallocenes and OsO4), ωB97M-V is off by a mean of 0.31 Å³ (3.6%), which passes the limit of 6% that was set beforehand, as do its trends. It had no case like this one, so this counts as unchecked."], "vertical_ionisation_energy_eV": {"ωB97M-V": 6.59, "PBE0-D3(BJ)": 6.47, "r²SCAN-D4": 6.42, "B2GP-PLYP-D3(BJ)": 6.62}, "Hartree–Fock_orbitals_[binding_eV,kinetic_eV,electrons]": [[7.0, 41.8, 2, "moved to the ionisation energy"], [9.3, 33.0, 2], [10.0, 61.5, 2], [10.4, 58.9, 4], [11.0, 40.0, 2], [11.2, 62.6, 2], [11.8, 31.1, 4], [12.7, 35.6, 2], [14.2, 31.2, 2], [14.4, 27.1, 4], [14.4, 35.3, 4], [14.6, 29.4, 2], [14.9, 27.8, 2], [15.0, 30.8, 2], [15.1, 25.0, 2], [15.6, 28.9, 6], [16.4, 25.6, 2], [17.7, 23.5, 2], [19.4, 26.9, 2], [20.2, 35.7, 4], [21.3, 32.7, 2], [25.1, 32.7, 4], [26.2, 32.7, 2], [26.2, 40.7, 4], [27.6, 35.2, 2], [31.9, 38.4, 2], [63.8, 64.8, 6], [101.2, 43.2, 2], [305.4, 435.9, 20]], "BEB_cross_section_Å²": {"8 eV": 0.418, "10 eV": 1.09, "12 eV": 2.48, "15 eV": 5.56, "20 eV": 12.6, "30 eV": 22.9, "50 eV": 31.5, "70 eV": 33.2, "100 eV": 32.3, "200 eV": 25.6, "500 eV": 15.0, "1000 eV": 9.12}, "its_peak": {"eV": 74, "Å²": 33.2}, "BEB_rate_coefficient_for_Maxwellian_electrons_m³_per_s": {"kT = 2 eV": {"value": 1.6e-15, "with_the_methods'_highest_and_lowest_ionisation_energies": [1.6e-15, 1.8e-15]}, "kT = 3 eV": {"value": 9.3e-15, "with_the_methods'_highest_and_lowest_ionisation_energies": [9.3e-15, 9.7e-15]}, "kT = 5 eV": {"value": 5e-14, "with_the_methods'_highest_and_lowest_ionisation_energies": [5e-14, 5.1e-14]}, "kT = 10 eV": {"value": 2.4e-13, "with_the_methods'_highest_and_lowest_ionisation_energies": [2.4e-13, 2.4e-13]}}, "on_G₀W₀'s_levels": {"G₀W₀_levels_[binding_eV,kinetic_eV,electrons,make-up]": [[6.6, 48.2, 2, "63% C 2p, 31% Rh 4d"], [7.7, 65.1, 2, "78% Rh 4d"], [8.3, 63.8, 4, "73% Rh 4d, 21% C 2p"], [9.1, 38.1, 2, "78% C 2p"], [9.8, 40.9, 2, "58% C 2p, 24% Rh 4d"], [10.3, 34.3, 2, "70% C 2p"], [10.6, 36.3, 2, "62% C 2p"], [10.9, 36.4, 2, "66% C 2p"], [11.3, 34.6, 2, "57% C 2p"], [13.1, 35.8, 4, "75% C 2p, 20% H 1s"], [13.2, 29.9, 4, "63% C 2p, 32% H 1s"], [13.5, 28.2, 4, "62% C 2p, 32% H 1s"], [13.8, 26.3, 4, "66% C 2p, 26% H 1s"], [13.8, 32.0, 2, "65% C 2p, 28% H 1s"], [14.1, 33.3, 2, "66% C 2p, 26% H 1s"], [14.3, 27.9, 4, "62% C 2p, 24% H 1s"], [14.9, 25.2, 2, "60% C 2p, 26% H 1s"], [15.9, 23.5, 2, "61% C 2p"], [17.6, 27.0, 2, "53% C 2p, 29% H 1s"], [18.0, 36.6, 4, "48% C 2p, 26% C 2s"], [18.5, 33.3, 2, "35% C 2s, 27% H 1s"], [21.9, 33.4, 4, "50% C 2s, 37% H 1s"], [22.5, 37.3, 4, "53% C 2s, 22% H 1s"], [22.6, 42.6, 2, "55% C 2s, 29% C 2p"], [23.4, 34.9, 2, "58% C 2s"], [26.9, 39.0, 2, "62% C 2s, 25% C 2p"], [56.0, 65.1, 6, "99% Rh 4p", "DFT's"], [89.4, 43.8, 2, "96% Rh 4s", "DFT's"], [279.5, 435.5, 20, "99% C 1s", "DFT's"]], "BEB_cross_section_Å²": {"8 eV": 0.427, "10 eV": 1.83, "12 eV": 4.14, "15 eV": 8.67, "20 eV": 17.3, "30 eV": 29.2, "50 eV": 38.1, "70 eV": 39.5, "100 eV": 38.0, "200 eV": 29.7, "500 eV": 17.3, "1000 eV": 10.4}, "its_peak": {"eV": 70, "Å²": 39.5}, "BEB_rate_coefficient_for_Maxwellian_electrons_m³_per_s": {"kT = 2 eV": 2.4e-15, "kT = 3 eV": 1.4e-14, "kT = 5 eV": 7e-14, "kT = 10 eV": 3.1e-13}, "agreement": "Its first level, at 6.56 eV, is 1% below ωB97M-V's vertical ionisation energy. Its peak is 19% above that on Hartree–Fock's levels, and its rate at kT = 3 eV is 48% above theirs."}, "in_ωB97M-V": {"dipole_moment_D": 0.9, "mean_polarisability_Å³": 25.7}, "atoms_in_ωB97X-D3(BJ)_Å": "Rh 0.000 0.000 0.000; C 1.620 -0.688 1.387; C 1.494 -1.662 0.381; C 0.154 -2.221 0.442; C -0.545 -1.590 1.484; C 0.320 -0.555 2.008; H 2.507 -0.100 1.619; H 2.277 -1.978 -0.309; H -0.224 -3.018 -0.199; H -1.567 -1.794 1.801; H 0.083 0.104 2.844; C -0.103 2.084 0.103; C -1.423 1.537 0.091; Si -2.102 0.950 -1.509; C -2.868 2.258 -2.617; C -0.543 0.314 -2.393; C -3.355 -0.421 -1.279; H 0.294 2.517 1.028; H 0.316 2.542 -0.803; H -2.003 1.526 1.020; H -2.182 3.109 -2.755; H -3.801 2.648 -2.177; H -3.110 1.850 -3.612; H -0.141 1.119 -3.028; H 0.401 0.007 -1.835; H -0.789 -0.550 -3.027; H -3.717 -0.790 -2.253; H -4.231 -0.052 -0.720; H -2.924 -1.266 -0.723", "run_times": ["ωB97X-D3(BJ) relaxations of a neutral species, with its vibrations, and its single points in four functionals and with spin–orbit coupling, and its ions at that structure, its Hartree–Fock orbitals and its dipole in small fields, in PySCF (29 atoms): 2,820 s on 16 vCPUs (AMD EPYC).", "ωB97X-D3(BJ) single points of a neutral and its cation, with the neutral's Hartree–Fock orbitals and G0W0 levels, in PySCF (29 atoms): 665 s on 16 vCPUs (AMD EPYC)."]}